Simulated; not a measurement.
{"formula": "Sc2Te3", "space_group": "P2_1/m", "property": "effective masses", "method": {"name": "r²SCAN+rVV10 without spin–orbit coupling or phonons, as the bare bands' conductivity masses, averaged over each edge's carriers at 300 K", "program": "The DFT code and BoltzTraP2 26.3.1", "known_error": "In our tests against HSE06 with spin–orbit coupling, r²SCAN's mean masses were 8% off for the electrons of 12 semiconductors and 13% off for the holes of nine, which were mostly too light."}, "notes": ["A carrier's mass is the harmonic mean over directions.", "The distance to the next band is the least at one k-point, among the states within 0.1 eV of the edge.", "Spin–orbit coupling on its heavy atoms can change the masses markedly.", "Coordinates of k are in the reciprocal axes of the conventional cell.", "The remaining notes are on the crystal's structure and ground state.", "The ground state's two gaps alone don't show whether spin–orbit coupling has inverted the bands.", "With spin–orbit coupling a gap in r²SCAN+rVV10 is usually too narrow, unless the bands are inverted, so it needn't be nearer the real one than the gap without."], "caution": "The crystal's structure or ground state is in some doubt; see the notes after the results.", "structure": {"cell": {"a": 7.201, "b": 4.113, "c": 10.368, "beta": 102.78}, "sites": [["Sc", "2e", 0.1324, 0.25, 0.1464], ["Sc", "2e", 0.2701, 0.25, 0.5102], ["Te", "2e", 0.5217, 0.25, 0.3256], ["Te", "2e", 0.748, 0.25, 0.0043], ["Te", "2e", 0.9657, 0.25, 0.6608]], "relaxed_in": "r²SCAN+rVV10", "starting_structure": "a calculated one from the Alexandria database"}, "values": {"electron_mass_mₑ": 0.7, "electron_masses_by_direction_mₑ": {"along a": 0.44, "along b": 0.62, "normal to the ab plane": 2.6}, "electron_density_of_states_mass_mₑ": 1.6, "effective_density_of_conduction_states_at_300_K_per_cm3": 5.3e+19, "conduction_bottom_at": "zone-boundary point k = (0.5, 0.5, −0.5)", "distance_to_the_next_conduction_band_eV": 0.0, "hole_mass_mₑ": 0.37, "hole_masses_by_direction_mₑ": {"along b": 0.28, "at 15° from [101]": 0.38, "at 6° from [10−1]": 0.53}, "hole_density_of_states_mass_mₑ": 0.45, "effective_density_of_valence_states_at_300_K_per_cm3": 7.7e+18, "valence_top_at": "Γ", "distance_to_the_next_valence_band_eV": 0.0}, "ground_state": {"method": "r²SCAN+rVV10", "program": "dft", "energy_above_hull_meV_per_atom": 15, "magnetic_order": "none"}, "notes_on_the_results": {"notes": ["Two bands meet at the conduction bottom.", "The remaining notes are on the crystal's structure and ground state.", "The crystal lies 15 meV per atom above another structure of this formula, a measured one (COD 9008008) in space group Fddd.", "In r²SCAN+rVV10, a gap as narrow as this crystal's is often half the real one, or less."]}, "run_times": {"this_property": ["r²SCAN+rVV10 single point with band energies, 6 runs (10 atoms, 80 k-points): from 13 s (bands at 52 k-points) to 51 s (bands at 320 k-points) on 16 vCPUs, summing to 2.3 min.", "BoltzTraP2, band interpolation and Boltzmann transport (10 atoms, 5 bands, 815 irreducible k-points): 20 s on 4 vCPUs (AMD EPYC).", "Together these used 38 vCPU-minutes."]}}